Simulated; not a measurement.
{"formula": "InGa7O12", "space_group": "P-1", "property": "point defect", "of": {"defect": "Mg on In's site"}, "method": {"name": "HSE06 supercell at one k-point, with the atoms held where r²SCAN left them after a search in PBEsol, and corrected for its size", "program": "VASP 6.6.1, with our DFT code for the band gap and the permittivities, and pydefect 0.10.1 for the correction", "known_error": "Only two deep acceptors' levels were checked, which were 0.06 and 0.13 eV deeper than measured; it binds localised holes less deeply than our study in r²SCAN, by up to 2 eV in the widest gaps."}, "notes": ["Charges from +1 to −1 were calculated, in a supercell of 120 atoms whose images lie 9.9 Å apart. There, at one mean-value k-point, away from Γ, VASP relaxed six defect structures with PBEsol, and then, with r²SCAN, the best at each charge that the defect held. A relaxation stops, often at its first step in the second functional, once it is predicted to gain under 4 meV more in the first or 8 meV in the second, and that gain is counted. One that runs out of steps may have up to 50 meV left. The size correction (after Kumagai and Oba) uses a static permittivity of 9.9 to 12.3 by axis.", "Only the nearest neighbours are listed, so longer bonds may be left out.", "The remaining notes are on the crystal's structure and ground state.", "The gap in r²SCAN is typically 20 to 30% too narrow, by our tests."], "caution": "Some of these results are doubtful; see the notes after them.", "values": {"host_band_gap_eV": 3.94, "stable_charges": [0, -1], "further_charges_may_be_stable": true, "transition_levels": [{"charges": "0/-1", "above_valence_band_eV": 0.86, "below_conduction_band_eV": 3.07}]}, "structure": {"cell": {"a": 7.648, "b": 7.747, "c": 8.508, "alpha": 72.23, "beta": 75.52, "gamma": 67.08}, "sites": [["In", "2i", 0.0227, 0.2895, 0.2882], ["Ga", "2i", 0.0923, 0.0959, 0.7071], ["Ga", "2i", 0.1645, 0.6662, 0.0469], ["Ga", "2i", 0.2274, 0.4593, 0.4589], ["Ga", "2i", 0.2801, 0.0402, 0.0355], ["Ga", "2i", 0.3498, 0.8414, 0.4509], ["Ga", "2i", 0.4175, 0.4071, 0.7948], ["Ga", "2i", 0.4774, 0.2107, 0.2099], ["O", "2i", 0.0352, 0.3173, 0.536], ["O", "2i", 0.0561, 0.2724, 0.0384], ["O", "2i", 0.1259, 0.8711, 0.1334], ["O", "2i", 0.1369, 0.8988, 0.6093], ["O", "2i", 0.2163, 0.4606, 0.6877], ["O", "2i", 0.2259, 0.4456, 0.2201], ["O", "2i", 0.3023, 0.0197, 0.8104], ["O", "2i", 0.3021, 0.0537, 0.2687], ["O", "2i", 0.3708, 0.6182, 0.8786], ["O", "2i", 0.3724, 0.6361, 0.3702], ["O", "2i", 0.4452, 0.2248, 0.4411], ["O", "2i", 0.4649, 0.1912, 0.973]], "relaxed_in": "r²SCAN", "starting_structure": "an ordered model of a disordered alloy, made by putting other elements into a structure from the Materials Project or the Crystallography Open Database and relaxing it with the learned potential PET-OMat"}, "ground_state": {"method": "r²SCAN", "program": "our DFT code", "energy_above_hull_meV_per_atom": 7, "magnetic_order": "none"}, "notes_on_the_results": {"notes": ["VASP then ran HSE06 on three of the defect's structures and on the perfect cell, with the atoms held. Those are the states that were stable in r²SCAN or might become so, and the hybrid hasn't tested any other charge. The valence-band top is the perfect cell's highest level, moved by r²SCAN's step from its k-point to the true top, and the gap of 3.9 eV is HSE06's by our DFT code.", "As the Fermi level rises through the gap, the defect's charge goes from 0 to −1. (0/−1) lies 0.86 eV above the valence-band top and 3.07 eV below the conduction-band bottom. No positive state was found to be stable in the gap (but no starting structure put a second hole into the first one's distortion).", "Counting from the valence-band top, the study from r²SCAN's energies, in the same gap, has (0/−1) at 1.36 eV. That study's energy at a charge of 0 isn't plain r²SCAN's, whose self-interaction tends to spread a carrier. The trapped hole's energy is taken from its orbital, as calculated in the same structure without that carrier.", "At a charge of −1, it has 6 O at 2.03 to 2.16 Å, where In had 6 O at 2.10 to 2.21 Å. At a charge of 0, with one unpaired electron and 79% of the atoms' spin on one O, it has 6 O at 2.02 to 2.15 Å, where In had 6 O at 2.10 to 2.21 Å.", "With self-interaction taken out, the study in r²SCAN traps a hole 1.36 eV from the valence-band top, at a charge of 0. Methods can differ by half an eV or more on such a carrier, even on one structure.", "HSE06 often makes so wide a gap too narrow, by a few tenths of an eV or, in the widest, by over 2 eV, so levels may lie further from one edge or both than is given, and one just inside the true gap may be missed."]}, "run_times": {"this_property": ["Our DFT code, r²SCAN single point (40 atoms, 3×3×3 k-mesh): 18 s on 4 vCPUs (Intel Xeon 6975P-C).", "Our DFT code, HSE06 single point (40 atoms, 3×3×3 k-mesh): 2.3 min on 32 vCPUs (AMD EPYC).", "Our DFT code, r²SCAN single point with band energies (40 atoms, 48 k-points, bands at 4 k-points): 41 s on 4 vCPUs (Intel Xeon 6975P-C).", "Our DFT code, r²SCAN DFPT Γ-point phonons, permittivity and Born charges with their ground state (40 atoms, 48 k-points, further k-points of its own for the field's response): 7.9 min on 16 vCPUs (AMD EPYC).", "pydefect, finite-size charge corrections, 16 runs: 2 to 5 s each on 4 vCPUs, summing to 42 s.", "Its runs, timed or not, include those on the perfect crystal, and the semilocal search for the defect's structures."]}}